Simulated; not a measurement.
{"formula": "AuSb", "space_group": "Fm-3m", "property": "relaxed structure and formation energy", "method": {"name": "r²SCAN", "program": "dft", "known_error": "On compounds other than oxides and halides in our tests, it missed measured formation enthalpies by 0.06 eV per atom and volumes by 1.6% on average. Its competing phases and elements may have used any of our builds. Put on one zero, their energies agreed within 0.13 meV per atom in nine of ten, but about one magnetic run in fifty ended in another state."}, "notes": ["The values with spin–orbit coupling rest on a further run, with no atom moved. All the others leave it out.", "The hull is built from a list of measured and predicted phases of these elements, in the same method. Most of those were relaxed by a learned potential and then loosely by DFT, which in a few left the potential's cell as it was.", "In our tests the cohesive energies of 22 transition metals missed by 0.4 eV per atom on average, and a compound carries its elements' errors in proportion.", "The states at the Fermi level are averaged over about 0.1 eV.", "The formation energy is relative to fcc Au and rhombohedral Sb.", "Our list of phases has no other structure of this formula, so none was compared."], "values": {"formation_energy_eV_per_atom": -0.017, "energy_above_hull_meV_per_atom": 27, "cohesive_energy_eV_per_atom": 3.0, "band_gap_eV": 0.0, "states_at_fermi_level_per_eV_per_atom": 0.47, "unenhanced_sommerfeld_coefficient_mJ_per_K2_per_mol_of_atoms": 1.1, "density_g_per_cm3": 11.43, "volume_Å3_per_atom": 23.15, "magnetic_order": "none", "formation_energy_with_spin_orbit_eV_per_atom": -0.02, "band_gap_with_spin_orbit_eV": 0.0, "states_at_fermi_level_with_spin_orbit_per_eV_per_atom": 0.46, "dimensions_of_bonding": 3, "is_polar": false, "nearest_neighbours_Å": {"Au–Sb": 2.85}, "neighbours": {"Au": "6 Sb at 2.85 Å [octahedron]", "Sb": "6 Au at 2.85 Å [octahedron]"}, "lowest_mixture_of_other_formulas": [{"formula": "AuSb2", "space_group": "Pa-3", "share_of_atoms": 0.75, "formation_energy_eV_per_atom": -0.059, "structure_is_from": "the Materials Project"}, {"formula": "Au", "share_of_atoms": 0.25}], "energy_above_that_mixture_meV_per_atom": 27}, "structure": {"cell": {"a": 5.7}, "sites": [["Au", "4a", 0, 0, 0], ["Sb", "4b", 0.5, 0.5, 0.5]], "relaxed_in": "r²SCAN", "before_relaxation": {"source": "a calculated one from the Alexandria database", "space_group": "P2_1/m", "cell": {"a": 4.29, "b": 3.954, "c": 5.65, "beta": 105.22}, "sites": [["Au", "2e", 0.1735, 0.25, 0.2039], ["Sb", "2e", 0.309, 0.25, 0.7228]]}}, "notes_on_the_results": {"notes": ["DFT reaches this structure both by itself and after a learned potential has taken the relaxation's first steps. No distortion of lower symmetry was looked for, except any that an order of spins or orbitals brings, so the crystal may be unstable against one.", "The crystal's relaxation began in space group P2_1/m with 4 atoms in the primitive cell, and ended within 0.03 Å of the higher symmetry of space group Fm-3m.", "The relaxed crystal is itself among the listed phases, one from Alexandria.", "No lower state came from starting with parallel spins."]}, "run_times": {"relaxation_and_ground_state": ["The learned potential PET-MAD, first guess at the structure, which DFT may not use (4 atoms): 12 s on 4 vCPUs (AMD EPYC).", "r²SCAN single point, 9 runs: from 5 s (2 atoms, 6×6×6 k-mesh, spin-polarised) to 12 s (4 atoms, 350 k-points, spin-polarised, light settings) on 4 vCPUs (AMD EPYC), summing to 70 s.", "r²SCAN relaxation, 5 runs (4 atoms): from 7 s (420 k-points, 3 steps) to 27 s (2,304 k-points, 6 steps) on 16 vCPUs (AMD EPYC), summing to 65 s.", "r²SCAN relaxation, 3 runs: from 7 s (2 atoms, 2,000 k-points, 3 steps) to 11 s (2 atoms, 17×17×17 k-mesh, 4 steps) on 4 vCPUs (AMD EPYC), summing to 27 s.", "r²SCAN single point with band energies (2 atoms, 1,024 k-points, bands at 145 k-points): 5 s on 4 vCPUs (AMD EPYC).", "r²SCAN single point with density of states (2 atoms, 14×14×14 k-mesh): 9 s on 4 vCPUs (AMD EPYC).", "r²SCAN+SOC single point with density of states (2 atoms, 14×14×14 k-mesh): 12 s on 4 vCPUs (AMD EPYC).", "Together these used 26 vCPU-minutes."]}}